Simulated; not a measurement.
{"defect": "a dangling bond on N, backed by three Ga", "passivant": "H", "place": "1.1 Å into the GaN from interface 2, the N face, (000-1), of GaN under SiO₂", "stack": "SiO₂ on the polar faces of GaN", "series": ["one dangling bond's passivants (at H176, a dangling bond on N, backed by three Ga) in a stack of SiO₂ on the polar faces of GaN, by the passivant", "H on the dangling bonds in a stack of SiO₂ on the polar faces of GaN"], "model": "The clean cell has 266 atoms and is 11.5 × 11.5 Å in the plane. It repeats 12 Å of GaN and 13 Å of amorphous SiO₂, with no vacuum. In the plane the GaN has r²SCAN's lattice constant (a = 3.184 Å). The film is one small, fully bonded network of about 2.3 g/cm³, which stands in for the glass. Interface 1 has 12 Ga–O bonds to the film. Interface 2 has seven N–Si and four N–Ga bonds to the film, with four Ga atoms in the film beside it. Both faces' bonding was chosen by counting electrons, to fill every bond and to offset the crystal's polarisation. The cell has one threefold Ga atom and three threefold O atoms. The cell is one of 48 networks that were annealed by switching bonds under a model of springs, with six H atoms on chosen sorts of site. The learned potential PET-MAD relaxed the lowest, and r²SCAN chose among eight for a low energy, a clean gap, a small field in the channel and a usual density. The cell was aged until 47 anneals and pushes with PET-MAD proposed nothing that r²SCAN put 0.01 eV lower. r²SCAN then relaxed its atoms and its period. A real interface has many local structures, and this is only one.", "method": "Plane-wave PAW DFT in our DFT code, with waves that fade out about a cutoff of 510 eV and end at 561, the one k-point (¼, ¼, ¼) and 0.01 eV of Gaussian smearing. The meta-GGA r²SCAN and the screened hybrid HSE06 each relaxed all the atoms, at a fixed lattice. The learned potential PET-MAD, which knows no charge, relaxed 12 starts of the bare defect and 13 with the passivant, and proposed their forms. Rough neutral single points, and then the relaxed states' orbitals, suggested which charges could be stable with the Fermi level between about -1.1 and 4.8 eV on HSE06's scale below. No charge past ±4 was tried, nor past ±2 in a cell that differs from the clean one only by an O atom or an added H. r²SCAN relaxed the likeliest forms, and any that were built by rule, with the charge +1, 0 or −1 when bare and 0 with the passivant. In each charge that the passivated one held, it also relaxed any new form among the lowest two that another learned potential found from those forms and 32 or more distortions. HSE06 relaxed the lowest of them, and further starts. Each charge's lowest state was then solved again with a free spin and a search for lower electronic states. A charge counts only if it stays at the defect, and its periodic images are removed by this study's own solution of Komsa and Pasquarello's model for layered dielectrics. The single points are only of the charges that HSE06 holds. So small a cell can't show a shallow level. A layer's band edges are calculated apart, in the same functional on a k-mesh, and lined up by the potential at its inner atoms. They are the bulk material's, and lack a thin layer's confinement, though a monolayer's are those of the lone sheet. A crystal's have r²SCAN's shift from spin–orbit coupling, which nothing else has, and a glass's lie in the tails of its bands. No energy has vibrations or temperature.", "known_errors": "Against 10 measured activation energies of H₂'s reaction with dangling bonds and of the H's loss, with zero-point terms, HSE06 was 0.35 eV off on average (16% of their size). That missed our marks, but beat predicting no change between like cases. The others' mean misses were: HISS 0.36 eV (17%), r²SCAN 0.39 eV (18%). At the Si and Ge of a channel, its barriers counted from H₂ in the gas were on average 0.33 eV too low (21%), and its energies to free an H atom 0.48 eV too high (18%). Some of the measured barriers count from H₂ dissolved in the oxide, which could move that first error by 0.1 eV (6%) either way. Those are all in Si, SiGe, SiC or SiO₂, and no other material's, passivant's or step's energy was checked. r²SCAN's anharmonic X–H stretches were on average 2.6% from 12 measured ones, some of them on free surfaces. That failed our check, as it did no better between like cases than predicting no change. Against 10 measured levels of dangling bonds at Si and SiC under SiO₂, HSE06 was 0.58 eV off on average (28% of the gap). That failed our check, as it did no better between like cases than predicting no change. On Si its +1/0 levels were on average 0.31 eV too low (28%), and its 0/−1 levels 0.13 eV too high (12%). On SiC those of a C adatom over a second-layer C, which may not be the measured centre, were 2.01 eV too high (62%). On the hollow site, which was tried afterwards, its +1/0 level was 0.43 eV too low (13%), and its 0/−1 level 0.92 eV too high (28%). Against 46 measured levels of main-group defects in bulk crystals, placed in the middle of such stacks' channels, HSE06 gave a value for 43, and was 0.13 eV off on average (7% of the gap). That missed our marks, but beat predicting no change between like cases. Against 24 measured levels of transition metals placed likewise, HSE06 was 0.18 eV off on average (13% of the gap). That passed our check. Against 9 measured levels in insulators, which are less surely assigned, HSE06 gave a value for 7, and was 0.54 eV off on average (8% of the insulator's calculated gap), mostly too low. That missed our marks, but beat predicting no change between like cases. Against 36 measured valence offsets at insulators, HSE06 was 0.73 eV off on average (36% of their size), mostly too low. That missed our marks, but beat predicting no change between like cases. HSE06's isotropic hyperfine couplings were a median of 22% from 9 measured ones. That missed our marks, but beat predicting no change between like cases. This stack's HSE06 barrier for holes from GaN into amorphous SiO₂, at its (0001) face, is 1.16 eV (53%) under the median of 4 laboratories' measurements, which span 1.4 eV. This stack's HSE06 barrier for holes from GaN into amorphous SiO₂, at its (000-1) face, is 1.60 eV (60%) under the median of 2 laboratories' measurements, which span 1.1 eV. This stack's HSE06 barrier for electrons from GaN into amorphous SiO₂, at its (0001) face, is 0.31 eV (11%) over one laboratory's measurement. This stack's HSE06 barrier for electrons from GaN into amorphous SiO₂, at its (000-1) face, is 1.10 eV (52%) over one laboratory's measurement. A 4×4 k-mesh moved r²SCAN's formation energies of seven defects by up to 0.03 eV (about 1%) in a stack on Si that is 12 Å wide, and a Si vacancy's by 0.18 eV (about 5%) in one of 11 Å. The search for forms had one round unless the method says two, and it can miss a lower one, above all in a glass. After one round, a harder search put some charge over 0.1 eV lower in r²SCAN in 18 of 70 random defects, by 0.55 eV on average (19% of those formation energies) and up to 1.3. After two, a third round did so in 8 of 50 others, by 0.47 eV on average (23% of those formation energies) and up to 1.0. A state with fewer than two unpaired electrons had our DFT code's light search for lower electronic states, and its standard one lowered none of 180 such states. In 139 defects, VASP's r²SCAN levels on the same structures differed by 0.02 eV on average (0.8% of the first layer's HSE06 gap). In 73 cases drawn at random, a wider search from another seed found a passivated form over 0.1 eV lower in r²SCAN for 21, by up to 3.44 eV (74% of its binding energy). In 69 cases, VASP's r²SCAN binding energy on the same structures differed by 0.03 eV on average (0.5%).", "notes": ["The passivated site is the clean stack's own, which was built round this H.", "In each charge the search preferred forms in which the passivant stays as a cap on that atom. One with other bonds can be lower.", "The lone interstitial: In HSE06's charge +1 it brings the new bonds N8–Ga53 and N68–H267. In HSE06's charge −1 it brings the new bonds Ga48–H267, Ga55–H267 and Ga58–H267.", "Bare: At a level outside the gap of GaN, one of the two charges would in time give its carrier to those bands. It stays at the defect here, since this thin cell's gap is wider or its own atoms hold it.", "With the passivant: No other charge was run, as no form had an orbital at the defect that could take one in that range. This cell can't show a shallow level."], "conventions": "Edges, levels and orbitals count from each functional's own valence edge of GaN, where that layer comes nearest to the bare defect, though a lone interstitial inside that layer counts from the edge at its own place. A built-in field makes that edge vary with depth, which moves any energy that changes the charge. A binding energy is what it takes to remove the passivant, and a reaction energy is negative where passivation gives energy off. An energy at an edge or at mid-gap has the Fermi level there in GaN, and each defect in its lowest held charge. Atoms keep their numbers in the clean stack, added ones follow those, and z runs across the layers. Each near atom is at its periodic image nearest the defect, so a bond may cross the cell's edge. An IAO charge is an atom's charge in our DFT code's intrinsic atomic orbitals.", "band_edges_eV": {"HSE06": {"GaN": {"valence": 0.0, "conduction": 3.21}, "amorphous SiO₂": {"valence": -1.06, "conduction": 6.41}}, "HISS": {"GaN": {"valence": 0.0, "conduction": 4.06}, "amorphous SiO₂": {"valence": -1.29, "conduction": 7.25}}, "TASK": {"GaN": {"valence": 0.0, "conduction": 3.11}, "amorphous SiO₂": {"valence": -0.89, "conduction": 7.6}}, "r²SCAN": {"GaN": {"valence": 0.0, "conduction": 2.36}, "amorphous SiO₂": {"valence": -0.76, "conduction": 5.6}}, "G₀W₀ from HSE06, in the bulk crystal, on HSE06's scale, with no like correction to the defect's levels": {"known_error": "G₀W₀'s edges aren't shown to be better than the hybrids'. It has no vertex terms or vibrations, its gap of Si is 1.41 eV, or 26% over the 1.12 measured at room temperature, and a start from r²SCAN made seven crystals' gaps 6 to 15% narrower.", "GaN": {"valence": -0.8, "conduction": 3.11}}}, "binding_energy_eV": {"against a free H atom": {"with both in charge 0": {"HSE06": 4.68, "HISS": 4.73, "r²SCAN": 4.6}, "at the valence edge": {"HSE06": 4.68, "HISS": 4.73, "r²SCAN": 4.6}, "at mid-gap": {"HSE06": 4.68, "HISS": 4.73, "r²SCAN": 4.6}, "at the conduction edge": {"HSE06": 3.3, "HISS": 2.92, "r²SCAN": 3.56}}, "against interstitial H, as found at one place 4.8 Å into the GaN": {"at the valence edge, where HSE06 gives that the charge +1": {"HSE06": 1.73, "r²SCAN": 2.17}, "at mid-gap, where HSE06 gives that the charge +1": {"HSE06": 3.33, "r²SCAN": 3.35}, "at the conduction edge, where HSE06 gives that the charge −1": {"HSE06": 2.8, "r²SCAN": 3.21}}}, "reaction_energy_at_mid-gap_eV": {"exchanging atoms with H₂ molecules": {"HSE06": -2.42, "HISS": -2.46, "r²SCAN": -2.27}}, "effect on the gap of GaN": {"bare, it has a deep level in the gap; with the passivant, it is neutral across the gap": ["HSE06", "HISS", "r²SCAN"]}, "lowest_held_charges_as_the_Fermi_level_rises_through_that_gap": {"bare": {"HSE06": ["0", "−1"], "HISS": ["0", "−1"], "TASK": ["0", "−1"], "r²SCAN": ["0", "−1"]}, "passivated": {"HSE06": ["0"], "HISS": ["0"], "r²SCAN": ["0"]}}, "charge_transition_levels_eV": {"bare": {"+1/0": {"HSE06": -0.05, "HISS": 0.0, "TASK": -0.84, "r²SCAN": -0.73}, "0/−1": {"HSE06": 1.82, "HISS": 2.25, "TASK": 1.3, "r²SCAN": 1.32}}, "passivated": "No deep level was found."}, "agreement_of_the_functionals": {"spread_of_the_binding_energy_at_mid-gap": "0.13 eV, or 3% of HSE06's binding energy", "all_give_the_reaction_with_the_elements_one_sign": true, "all_give_one_effect_on_the_gap": true}, "bare_at_mid-gap_in_HSE06": [{"charge": "0", "net_spin_moment_mu_B": 1, "atoms": [{"atom": "N4", "bonds_angstrom": {"Ga17": 1.9, "Ga20": 1.9, "Ga18": 1.904}, "bond_angles_degrees": [114.7, 118.1, 120.3], "iao_charge": -0.57, "iao_charge_in_the_clean_stack": -0.83}], "largest_move_of_a_host_atom_angstrom": {"within 5 Å": 0.19, "beyond": 0.08}, "hirshfeld_spins": {"N4": 0.75}, "hyperfine_couplings_MHz": [{"atom": "N4", "isotope": "N-14", "isotropic": 37.1, "principal_values": [-3.1, -3.0, 117.5]}, {"atom": "Ga20", "isotope": "Ga-69", "isotropic": -100.5, "principal_values": [-102.7, -101.2, -97.7]}, {"atom": "O213", "isotope": "O-17", "isotropic": -14.7, "principal_values": [-23.4, -10.3, -10.3]}, {"atom": "N33", "isotope": "N-14", "isotropic": 6.1, "principal_values": [3.8, 3.8, 10.8]}], "localised_orbitals": [{"eV": 2.41, "spin": "down", "filling": 0.0, "share_on_the_near_atoms": 0.92, "largest_shares": {"N4": 0.68}}], "included_correction_for_periodic_images_eV": 0.0}], "passivated_in_HSE06": [{"charge": "0", "net_spin_moment_mu_B": 0, "atoms": [{"atom": "N4", "bonds_angstrom": {"H176": 1.017, "Ga20": 1.912, "Ga18": 1.912, "Ga17": 1.919}, "bond_angles_degrees": [102.4, 103.4, 106.8, 111.3, 114.7, 116.4], "iao_charge": -0.83, "iao_charge_in_the_clean_stack": -0.83}, {"atom": "H176", "bonds_angstrom": {"N4": 1.017}, "iao_charge": 0.32, "iao_charge_in_the_clean_stack": 0.32}], "distances_across_the_defect_angstrom": {"N4–H176": 1.02}, "largest_move_of_a_host_atom_angstrom": {"within 5 Å": 0.0, "beyond": 0.0}, "included_correction_for_periodic_images_eV": 0.0, "near_atoms_angstrom": {"N4": [-0.04, -0.01, 0.51], "H176": [0.04, 0.01, -0.51], "Ga20": [1.73, 0.46, 1.06], "Ga17": [-0.43, -1.84, 0.9], "Ga18": [-1.39, 1.27, 0.97], "O213": [-0.94, -1.34, -1.68], "O171": [1.4, -0.14, -2.06], "Si186": [0.2, -0.91, -2.83], "O170": [0.3, 2.11, -2.13], "N8": [2.1, 2.15, 0.29], "Ga169": [1.97, 1.62, -1.67], "N5": [-0.93, 3.01, 0.26], "N7": [3.05, -0.8, 0.44], "H173": [3.02, -0.84, -0.58], "N1": [-2.26, -2.27, 0.39], "N32": [-0.47, -1.84, 2.87], "N33": [-1.39, 1.25, 2.91], "N35": [1.72, 0.46, 2.98], "Ga49": [-0.07, -0.05, 3.54]}}], "hydrogen's_vibrations_in_r²SCAN": {"charge": "0", "stretches_with_only_that_bond's_atoms_moving_per_cm": [{"bond": "N4–H176", "length_angstrom": 1.019, "with_H": {"harmonic": 3433, "anharmonic_fundamental": 3270}, "with_D": {"harmonic": 2508, "anharmonic_fundamental": 2421}}], "harmonic_modes_of_its_H_with_all_other_atoms_held_per_cm": [952, 1023, 3332], "their_zero_point_energy_eV": {"H": 0.329, "D": 0.233}}, "run_times": ["r²SCAN relaxation in our DFT code, 38 runs (265 to 267 atoms): 59 to 656 s each on 16 vCPUs (AMD EPYC, Intel Xeon).", "search of the defect's forms with the learned potential PET-MAD, 4 runs (265 to 267 atoms): 138 to 942 s each on 16 vCPUs (AMD EPYC).", "r²SCAN single point with a search for lower states in our DFT code, 10 runs (265 to 267 atoms): 202 to 746 s each on 16 vCPUs (AMD EPYC, Intel Xeon).", "r²SCAN rough single points on the proposed forms in our DFT code, 10 runs (265 to 267 atoms): 127 to 284 s each on 16 vCPUs (AMD EPYC, AMD EPYC 9755, Intel Xeon Platinum 8488C).", "HSE06 relaxation in our DFT code, 4 runs (265 to 266 atoms): 371 to 877 s each on 16 vCPUs (AMD EPYC, Intel Xeon).", "HSE06 single point with a search for lower states in our DFT code, 3 runs (266 to 267 atoms): 37 to 42 s each on one H200.", "HSE06 relaxation in our DFT code (265 atoms): 432 s on 32 vCPUs (Intel Xeon).", "HSE06 single point with a search for lower states in our DFT code, 4 runs (265 to 266 atoms): 911 to 2,501 s each on 32 vCPUs (Intel Xeon).", "HISS single point with a search for lower states in our DFT code, 4 runs (265 to 266 atoms): 933 to 2,980 s each on 32 vCPUs (AMD EPYC, Intel Xeon).", "HISS single point with a search for lower states in our DFT code (266 atoms): 93 s on one H200.", "TASK single point with a search for lower states in our DFT code, 4 runs (265 to 266 atoms): 142 to 501 s each on 16 vCPUs (AMD EPYC, Intel Xeon, Intel Xeon 6975P-C).", "relaxations with a learned potential, and not DFT, 7 runs (266 to 267 atoms): 4 to 15 s each on one shared H100.", "r²SCAN displacements of hydrogen in our DFT code (266 atoms): 955 s on 16 vCPUs (Intel Xeon).", "HSE06 relaxation in our DFT code, 4 runs (267 atoms): 19 to 29 s each on one H200.", "HSE06 relaxation in our DFT code (267 atoms): 17 s on one H100.", "HSE06 single point with a search for lower states in our DFT code (267 atoms): 49 s on one H100."]}